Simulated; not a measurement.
{"formula": "YCu9In2", "space_group": "R-3m", "property": "optical response and colour of a metal", "method": {"name": "r²SCAN", "program": "dft", "known_error": "In our tests on 21 metals, its reflectance near 633 nm missed the measured one by 4 percentage points in the median, but by 19 to 28 in copper, TiN and AuAl₂, and in an earlier test by 38 in VN."}, "notes": ["The spectrum is that of independent particles, without local fields or spin–orbit coupling. The free electrons' damping isn't calculated, but taken as 0.1 eV. The transitions between bands are smeared by 0.1 eV, and their lifetimes, which would smooth peaks and dips, are left out.", "A reflectance is a flat surface's at normal incidence, and the colour is that of its mirror reflection in daylight. They and ε are means over polarisations. The film is free-standing and has that mean ε, and the sunlight is AM1.5G. The sphere is far smaller than the wavelength, and a value for a range is a mean over photon energy.", "r²SCAN puts the filled d bands of Cu too high, so any transitions from them begin too low, in a true metal by some tenths of an eV.", "The lowest plasmon is taken as the first energy at which ε₁ rises through zero with an ε₂ under 2, or under 5 if that zero is sharp. The strongest peak of energy loss can lie far higher. Over 8 eV ε₁ often grazes zero, so the plasmon can be many eV wide, and another zero could have counted. Its energy hasn't been tested against measurement."], "caution": "The crystal's structure or ground state is in some doubt; see the notes after the results.", "structure": {"cell": {"a": 5.002, "c": 24.034}, "sites": [["Y", "3a", 0, 0, 0], ["Cu", "3b", 0, 0, 0.5], ["Cu", "6c", 0, 0, 0.3337], ["Cu", "18h", 0.1651, 0.8349, 0.2494], ["In", "6c", 0, 0, 0.1408]], "relaxed_in": "r²SCAN", "starting_structure": "a calculated one from the Alexandria database"}, "values": {"unscreened_plasma_energy_of_free_electrons_eV": 4.77, "least_unscreened_plasma_energy_over_polarisations_eV": 4.5, "polarisation_of_plasmon_and_onset": "along c", "lowest_plasmon_eV": 12.44, "interband_onset_eV": null, "reflectance_percent": {"450 nm": 62, "550 nm": 65, "633 nm": 67, "650 nm": 67}, "permittivity_at_633_nm": {"ε1": -12, "ε2": 17}, "interband_ε2": {"0.5 eV": 146, "0.75 eV": 74, "1 eV": 50, "1.25 eV": 32, "1.5 eV": 21, "2 eV": 17, "3 eV": 9.5, "5 eV": 6.8}, "plasmonic_quality_−ε1/ε2_at_633_nm": 0.66, "colour_CIELAB": {"L*": 84, "a*": 1, "b*": 3, "C*": 3}, "sunlight_absorbed_by_an_opaque_piece_percent": 28, "daylight_through_a_10_nm_film_percent": 26, "width_of_hyperbolic_range_eV": 0.0, "absorption_of_a_small_sphere_in_water_um2_per_um3": {"400 to 700 nm": 18, "700 to 1350 nm": 3.4}, "mean_interband_ε2_from_800_to_2500_nm": 58}, "ground_state": {"method": "r²SCAN", "program": "dft", "energy_above_hull_meV_per_atom": 16, "magnetic_order": "none"}, "notes_on_the_results": {"notes": ["The free electrons' plasma energy is 4.77 eV (4.5 across c and 5.3 along c). The plasmon is given for light polarised along c, where the crystal conducts best. With the transitions between bands, the lowest plasmon lies at 12.44 eV, where that polarisation's ε₁ rises through zero and ε₂, with the free electrons' part, is 1.3.", "For light polarised along c, the ε₂ of the transitions between bands is already over 1 at 0.3 eV, the lowest energy that is looked at, so no onset is given. A clear window, in which it stays under 1 just above the plasmon, is looked for only where the plasmon lies under 5 eV.", "At 633 nm, depending on the polarisation, it reflects 66% across c and 69% along c, a contrast of 3 points.", "The absorption of a small sphere of it in water has no strong, clear peak between 0.5 and 5 eV, but rises to 79 μm² per μm³ by 5 eV. The sphere's plasmon needs ε₁ near −3.5 and a small ε₂.", "The remaining notes are on the crystal's structure and ground state.", "Another structure of this formula, one built by analogy with a form of GdCu₉In₂, in space group P4/mbm, lies 10 meV per atom below the crystal."]}, "run_times": {"this_property": ["r²SCAN single point with independent-particle optics (12 atoms, 392 k-points, 166 bands, k·p interpolation between the k-points): 2.1 min on 4 vCPUs (AMD EPYC)."]}}